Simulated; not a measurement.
{"formula": "HfCu9In2", "space_group": "R-3m", "property": "optical response and colour of a metal", "method": {"name": "r²SCAN", "program": "dft", "known_error": "In our tests on 21 metals, its reflectance near 633 nm missed the measured one by 4 percentage points in the median, but by 19 to 28 in copper, TiN and AuAl₂, and in an earlier test by 38 in VN."}, "notes": ["The spectrum is that of independent particles, without local fields or spin–orbit coupling. The free electrons' damping isn't calculated, but taken as 0.1 eV. The transitions between bands are smeared by 0.1 eV, and their lifetimes, which would smooth peaks and dips, are left out.", "A reflectance is a flat surface's at normal incidence, and the colour is that of its mirror reflection in daylight. They and ε are means over polarisations. The film is free-standing and has that mean ε, and the sunlight is AM1.5G. The sphere is far smaller than the wavelength, and a value for a range is a mean over photon energy.", "r²SCAN puts the filled d bands of Cu too high, so any transitions from them begin too low, in a true metal by some tenths of an eV.", "The lowest plasmon is taken as the first energy at which ε₁ rises through zero with an ε₂ under 2, or under 5 if that zero is sharp. The strongest peak of energy loss can lie far higher. Over 8 eV ε₁ often grazes zero, so the plasmon can be many eV wide, and another zero could have counted. Its energy hasn't been tested against measurement."], "structure": {"cell": {"a": 4.899, "c": 24.11}, "sites": [["Hf", "3a", 0, 0, 0], ["Cu", "3b", 0, 0, 0.5], ["Cu", "6c", 0, 0, 0.3337], ["Cu", "18h", 0.1654, 0.8346, 0.2506], ["In", "6c", 0, 0, 0.139]], "relaxed_in": "r²SCAN", "starting_structure": "a calculated one from the Alexandria database"}, "values": {"unscreened_plasma_energy_of_free_electrons_eV": 4.4, "least_unscreened_plasma_energy_over_polarisations_eV": 4.17, "polarisation_of_plasmon_and_onset": "none, as they are those of the mean ε", "lowest_plasmon_eV": 12.81, "interband_onset_eV": null, "reflectance_percent": {"450 nm": 59, "550 nm": 66, "633 nm": 69, "650 nm": 70}, "permittivity_at_633_nm": {"ε1": -13, "ε2": 18}, "interband_ε2": {"0.5 eV": 142, "0.75 eV": 68, "1 eV": 60, "1.25 eV": 40, "1.5 eV": 27, "2 eV": 17, "3 eV": 12, "5 eV": 7.0}, "plasmonic_quality_−ε1/ε2_at_633_nm": 0.74, "colour_CIELAB": {"L*": 85, "a*": 0, "b*": 6, "C*": 6}, "sunlight_absorbed_by_an_opaque_piece_percent": 29, "daylight_through_a_10_nm_film_percent": 24, "width_of_hyperbolic_range_eV": 0.0, "absorption_of_a_small_sphere_in_water_um2_per_um3": {"400 to 700 nm": 17, "700 to 1350 nm": 3.2}, "mean_interband_ε2_from_800_to_2500_nm": 59}, "ground_state": {"method": "r²SCAN", "program": "dft", "energy_above_hull_meV_per_atom": 38, "magnetic_order": "none"}, "notes_on_the_results": {"notes": ["The free electrons' plasma energy is 4.40 eV (4.5 across c and 4.2 along c). With the transitions between bands, the lowest plasmon lies at 12.81 eV, where the mean ε₁ rises through zero and ε₂, with the free electrons' part, is 1.2.", "The mean ε₂ of the transitions between bands is already over 1 at 0.3 eV, the lowest energy that is looked at, so no onset is given. A clear window, in which it stays under 1 just above the plasmon, is looked for only where the plasmon lies under 5 eV.", "At 633 nm, depending on the polarisation, it reflects 66% across c and 75% along c, a contrast of 9 points.", "The absorption of a small sphere of it in water has no strong, clear peak between 0.5 and 5 eV, but rises to 75 μm² per μm³ by 5 eV. The sphere's plasmon needs ε₁ near −3.5 and a small ε₂."]}, "run_times": {"this_property": ["r²SCAN single point with independent-particle optics (12 atoms, 392 k-points, 171 bands, k·p interpolation between the k-points): 5.2 min on 4 vCPUs (Intel Xeon)."]}}